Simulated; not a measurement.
{"formula": "Ba2SrGa", "space_group": "P4/mmm", "property": "Bader charges", "method": {"name": "r²SCAN, with Bader's analysis of the density", "program": "our DFT code", "known_error": "In our tests on over 100 crystals, our DFT code's and VASP's mean charges of an element differed by 0.01 e in the median, and by about 0.3 e at most, in perchlorates, where our DFT code's match a calculation with all the electrons."}, "notes": ["A Bader charge is not an oxidation state: in a salt it's usually smaller, and in an alloy it also counts how the atoms share the space.", "Our own script averages the atoms' charges, and gives any maximum of the density on a bond between two like atoms of a non-metal or metalloid to those atoms.", "Electrons between the atoms, as in an electride, count as an atom's unless the density has a maximum there."], "structure": {"cell": {"a": 4.188, "c": 10.728}, "sites": [["Ba", "2g", 0, 0, 0.3264], ["Sr", "1c", 0.5, 0.5, 0], ["Ga", "1d", 0.5, 0.5, 0.5]], "relaxed_in": "r²SCAN", "starting_structure": "a calculated one from the Alexandria database"}, "values": {"mean_charges_e": {"Ba": 0.9, "Sr": -0.17, "Ga": -1.63}, "mean_basin_volumes_Å3": {"Ba": 37.8, "Sr": 65.0, "Ga": 47.5}}, "ground_state": {"method": "r²SCAN", "program": "our DFT code", "energy_above_hull_meV_per_atom": 45, "magnetic_order": "none"}, "run_times": {"this_property": ["Our DFT code, r²SCAN single point with Bader charges (4 atoms, 1,152 k-points): 17 s on 4 vCPUs (AMD EPYC)."]}}